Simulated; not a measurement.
{"formula": "Zn2Ge3O8", "space_group": "C2/m", "property": "phonon spectrum", "method": {"name": "harmonic phonons by finite displacements in r²SCAN", "program": "The DFT code for the forces and phonopy 4.13 for the interpolation, with our own scripts for the force constants and sums", "known_error": "In our tests of r²SCAN on insulators without moments, the highest optical frequency at Γ, without any longitudinal shift, was typically 1.3% from the measured one (91 crystals) and the entropy at 298 K 1.2% (62), with nine in ten within about 6 and 4%, but one soft polar mode was 30% too low."}, "notes": ["The force constants are from frozen waves at 9 distinct wavevectors, on a superlattice that is at least 11 Å across.", "The LO–TO splitting is from Born charges and ε∞ found by perturbation theory with r²SCAN.", "The sums over the modes are given whether or not the crystal survives to each temperature, and leave out anharmonicity and thermal expansion.", "An instability between the calculated wavevectors could be missed, as could a weak one to a uniform strain.", "The Debye temperature is that of a Debye spectrum with the same mean frequency, and can lie far from the usual one, which rests on the sound waves.", "The dispersion's lines are in the reciprocal axes of the conventional cell, and run from Γ up to the wave that doubles the primitive cell. A point with * is interpolated, which is least sure for the lowest branches, and can make a real mode imaginary. At ζ = 0 the longitudinal modes have their shift for that direction.", "Wavevectors q are in the reciprocal axes of the conventional cell.", "The remaining notes are on the crystal's structure and ground state.", "The gap in r²SCAN is typically 20 to 30% too narrow, by our tests."], "caution": "The crystal's structure or ground state is in some doubt; see the notes after the results.", "values": {"has_imaginary_modes": false, "highest_frequency_cm-1": 789, "optical_frequencies_at_gamma_cm-1": [131, 155, 157, 165, 193, 196, 203, 222, 251, 266, 300, 301, 343, 354, 386, 393, 398, 433, 433, 443, 446, 447, 486, 516, 532, 548, 561, 562, 602, 640, 647, 648, 650, 698, 699, 770], "frequencies_at_zone_boundary_cm-1": {"q = (1, 0, 0)": [27, 58, 128, 135, 157, 158, 168, 182, 186, 219, 233, 245, 267, 280, 306, 335, 365, 387, 396, 397, 442, 445, 454, 460, 465, 480, 484, 513, 562, 585, 599, 607, 612, 633, 659, 694, 699, 747, 776], "q = (1, 0, 1/2)": [92, 120, 125, 139, 153, 155, 165, 166, 186, 195, 217, 284, 288, 291, 306, 317, 358, 367, 367, 412, 424, 440, 446, 447, 475, 480, 525, 544, 570, 587, 596, 599, 623, 639, 662, 686, 696, 712, 789], "q = (1/2, 1/2, 0)": [99, 113, 117, 127, 150, 158, 176, 188, 191, 211, 229, 258, 276, 277, 303, 343, 350, 364, 401, 422, 426, 436, 444, 469, 489, 512, 522, 552, 562, 580, 598, 622, 629, 653, 661, 686, 696, 709, 770], "q = (1/2, 1/2, 1/2)": [109, 116, 121, 135, 160, 161, 173, 185, 193, 214, 250, 254, 274, 313, 318, 335, 336, 366, 379, 385, 412, 425, 468, 487, 507, 515, 524, 536, 541, 568, 606, 615, 621, 650, 657, 686, 702, 708, 776], "q = (0, 0, 1/2)": [111, 113, 123, 132, 138, 153, 164, 187, 198, 207, 217, 276, 283, 294, 302, 317, 341, 371, 388, 408, 430, 431, 431, 451, 482, 507, 528, 552, 569, 576, 589, 590, 619, 662, 669, 678, 713, 714, 773]}, "dispersion_cm-1": {"(ζ, 0, 0)": {"ζ = 0": [0, 0, 0, 131, 155, 157, 186, 193, 196, 204, 251, 266, 271, 300, 301, 343, 354, 386, 393, 398, 433, 441, 446, 447, 461, 486, 516, 548, 561, 562, 565, 616, 640, 647, 648, 688, 698, 745, 770], "ζ = 1/2*": [18, 42, 111, 131, 139, 164, 165, 178, 193, 224, 246, 253, 268, 288, 305, 346, 353, 385, 397, 402, 440, 444, 445, 454, 462, 484, 494, 529, 558, 580, 583, 607, 636, 637, 654, 694, 695, 746, 773], "ζ = 1": [27, 58, 128, 135, 157, 158, 168, 182, 186, 219, 233, 245, 267, 280, 306, 335, 365, 387, 396, 397, 442, 445, 454, 460, 465, 480, 484, 513, 562, 585, 599, 607, 612, 633, 659, 694, 699, 747, 776]}, "(0, ζ, 0)": {"ζ = 0": [0, 0, 0, 131, 157, 159, 165, 193, 196, 203, 222, 255, 266, 300, 301, 347, 354, 386, 393, 398, 433, 443, 446, 447, 481, 516, 532, 548, 561, 562, 602, 633, 640, 647, 650, 698, 699, 712, 770], "ζ = 1/2*": [75, 110, 118, 136, 147, 160, 174, 191, 199, 215, 219, 256, 276, 276, 307, 344, 350, 363, 397, 424, 427, 429, 458, 463, 491, 513, 526, 541, 566, 582, 609, 611, 622, 648, 671, 688, 696, 708, 771], "ζ = 1": [27, 58, 128, 135, 157, 158, 168, 182, 186, 219, 233, 245, 267, 280, 306, 335, 365, 387, 396, 397, 442, 445, 454, 460, 465, 480, 484, 513, 562, 585, 599, 607, 612, 633, 659, 694, 699, 747, 776]}, "(0, 0, ζ)": {"ζ = 0": [0, 0, 0, 131, 155, 157, 171, 193, 196, 207, 225, 251, 266, 300, 301, 343, 373, 393, 398, 406, 433, 433, 446, 447, 486, 497, 516, 548, 561, 562, 602, 637, 640, 647, 648, 684, 698, 731, 770], "ζ = 1/4": [58, 67, 120, 132, 146, 165, 168, 181, 189, 217, 219, 229, 286, 302, 309, 343, 346, 389, 394, 408, 420, 434, 444, 445, 483, 502, 536, 537, 563, 573, 588, 618, 626, 659, 664, 675, 707, 724, 772], "ζ = 1/2": [111, 113, 123, 132, 138, 153, 164, 187, 198, 207, 217, 276, 283, 294, 302, 317, 341, 371, 388, 408, 430, 431, 431, 451, 482, 507, 528, 552, 569, 576, 589, 590, 619, 662, 669, 678, 713, 714, 773]}}, "density_of_states": {"bin_width_cm-1": 40, "percent_of_modes": [0, 1, 4, 9, 9, 6, 4, 6, 5, 6, 7, 5, 6, 5, 6, 6, 5, 6, 1, 3]}, "mean_frequency_cm-1": 403, "mean_frequency_by_element_cm-1": {"Zn": 179, "Ge": 285, "O": 502}, "debye_temperature_of_the_mean_frequency_K": 772, "widest_gap_cm-1": 9, "branch_groups": [{"branches": 38, "range_cm-1": [0, 761], "kinetic_energy_percent": {"O": 61, "Ge": 24, "Zn": 16}}, {"branches": 1, "range_cm-1": [770, 789], "kinetic_energy_percent": {"O": 97}}], "zero_point_energy_meV_per_atom": 74.9, "vibrational_free_energy_meV_per_atom": {"50 K": 75, "100 K": 74, "200 K": 67, "298 K": 53, "600 K": -23, "1000 K": -177}, "vibrational_entropy_J_per_K_mol_atoms": {"50 K": 0.8, "100 K": 3.4, "200 K": 10.1, "298 K": 16.4, "600 K": 30.9, "1000 K": 42.9}, "isochoric_heat_capacity_J_per_K_mol_atoms": {"50 K": 1.9, "100 K": 6.2, "200 K": 13.5, "298 K": 18.0, "600 K": 22.8, "1000 K": 24.1}, "isochoric_specific_heat_at_298_K_J_per_g_K": 0.49, "mean_on_site_force_constant_N_per_m": {"Zn": 151, "Ge": 448, "O": 262}, "rms_displacement_along_one_axis_at_298_K_Å": {"Zn": 0.077, "Ge": 0.062, "O": 0.072}, "rms_displacement_along_one_axis_at_0_K_Å": {"Zn": 0.041, "Ge": 0.033, "O": 0.05}, "rms_displacement_by_axis_at_298_K_Å": {"Zn": {"a": 0.076, "b": 0.075, "c": 0.078}, "Ge": {"a": 0.069, "b": 0.061, "c": 0.055}, "O": {"a": 0.075, "b": 0.072, "c": 0.068}}}, "structure": {"cell": {"a": 9.794, "b": 5.693, "c": 4.926, "beta": 101.47}, "sites": [["Zn", "4i", 0.2929, 0, 0.9027], ["Ge", "2a", 0, 0, 0], ["Ge", "4h", 0, 0.2578, 0.5], ["O", "4i", 0.0993, 0, 0.3664], ["O", "4i", 0.3944, 0, 0.6006], ["O", "8j", 0.1137, 0.2261, 0.8645]], "relaxed_in": "r²SCAN", "starting_structure": "a calculated one from the Alexandria database"}, "ground_state": {"method": "r²SCAN", "program": "dft", "energy_above_hull_meV_per_atom": 34, "magnetic_order": "none"}, "notes_on_the_results": {"notes": ["The optical frequencies at Γ are without the shift of the longitudinal modes, which takes none above the highest.", "The zone's boundary is listed only where a wave doubles the cell. The softest mode there has 62% of its kinetic energy on Ge and 32% on O, and moves the atoms mostly along b.", "The remaining notes are on the crystal's structure and ground state.", "Another structure of this formula, one from the Materials Project in space group P4_332, lies 28 meV per atom below the crystal."]}, "run_times": {"this_property": ["r²SCAN single point, 27 runs (13 atoms, 144 k-points): 18 to 27 s each on 4 vCPUs (AMD EPYC), summing to 11 min.", "r²SCAN single point, 37 runs (26 atoms, 72 k-points): 13 to 33 s each on 16 vCPUs, summing to 11 min.", "r²SCAN single point, 86 runs: from 10 s (26 atoms, 72 k-points) to 62 s (52 atoms, 36 k-points) on 16 vCPUs, summing to 45 min.", "r²SCAN DFPT permittivity and Born charges with their ground state (13 atoms, 135 k-points, further k-points of its own for the field's response): 23 s on 16 vCPUs (AMD EPYC).", "phonopy, phonon spectrum and thermal properties from given force constants (13 atoms): 12 s on 4 vCPUs (Intel Xeon).", "phonopy, phonon density of states from given force constants (13 atoms): 5 s on 4 vCPUs (Intel Xeon).", "phonopy, phonon dispersion from given force constants (13 atoms): 1 s on 4 vCPUs (Intel Xeon).", "Together these used 16 vCPU-hours."]}}